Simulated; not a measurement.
{"material": "amorphous Hf₁O₁.₂₂N₀.₅₂ on monolayer MoS₂", "family": "amorphous insulators on monolayer channels", "design": {"channel": "MoS2", "host": "Hf", "guest": null, "share": 0.3, "nitrogen": 0.3}, "what": "one periodic stack of amorphous Hf₁O₁.₂₂N₀.₅₂ and monolayer MoS₂, with two interfaces", "formula": "Hf41Mo12H8N22O53S24", "method": "A stack is periodic, with one perfect trigonal prismatic sheet of 12 formula units between the two faces of a film of the insulator. The film was melted and quenched alone by the learned potential PET-MAD, with every mass set to 25 u, and four hydrogens on each face, which extra anions balance (two H₂O in an oxide). Restraints kept it within 21 Å, the anions apart, and each hydrogen on an anion near its face. That potential, with D3's dispersion, laid the sheet on the film and set the stack's height. Then r²SCAN+rVV10 relaxed its atoms for up to about eight steps at Γ, and r²SCAN at one other k-point lined up the sheet and the film's middle by the potentials at their atoms. The insulator's edges are medians over 6 cells of the glass alone, which PET-MAD quenched and r²SCAN relaxed. They are from PBE0 with 1/ε∞ of exact exchange, in one snapshot of PET-MAD's zero-point and 300 K vibrations. The sheet is cut from the 2H crystal, as r²SCAN+rVV10 relaxes that. Its edges are the free sheet's in HSE06, each moved as spin–orbit coupling moves r²SCAN's. The code is our DFT code, but for the crystal, the spin–orbit shifts and the glass's ε∞, which are VASP's.", "check_against_measurements": {"summary": "This method failed its check, against 20 barriers for holes by photoemission on MoS₂ and WS₂ of one or more layers. A change of insulator was 1.31 eV off (root mean square), where 0.5 was allowed and predicting no change gives 1.28. The values were 1.0 eV off, and the worst, one each of TiO₂ and ZnO, 2.5 eV. Three changes of channel on silica were 0.95 eV off, against 0.57. Six conduction edges by internal photoemission were from 0.4 eV too low to 1.4 eV too high. These figures are from before hydrogen was tethered to the anions in the melt. The channel's gap, which the barrier for electrons subtracts, is unchecked, as are the density, the permittivity and the bonds.", "properties": {}}, "caveats": ["The barriers rest on the dipoles of the film's faces, which the potential and the assumed amount of hydrogen set, and the standard errors leave that out. The potential feels no long-range field, and nothing keeps a film unpolarised. So a stack's barriers are for the film's middle, between faces whose own can differ by 2 eV. An insulator that is grown on a sheet may meet it quite differently, and its screening of the sheet's gap isn't included.", "A stack has a gap if r²SCAN gives it over 0.3 eV at its one k-point. The others are averaged in, and the mean is unsound if they are the majority.", "By our own rule, a cell is partly crystallised if its cations' strongest Bragg peak is over half a perfect crystal's. Glassy ones have 0.15 to 0.4 of it, and some lie between.", "The hybrid's gaps of these glasses can miss those of real films by about 2 eV either way. Silica's is 9.9 eV against a measured 8.9 (Afanas'ev and Stesmans, 2000).", "The quick quench leaves defects in some films, such as molecules of water, or silicon with under four anions."], "against_photoemission": "This very pair wasn't compared. In the check's HfO₂ on multilayer MoS₂, the barrier for holes is 0.19 eV above the median of 2 series of measurements (whose values span 0.2 eV). Nitrogen moves the valence edge, and this design may miss by another amount.", "this_stack": {"electron_barrier_ev": 1.745, "hole_barrier_ev": 0.479, "r2scan_gap_at_one_k_point_ev": 1.639}, "mean_of_all_stacks": {"electron_barrier_ev": 1.967, "hole_barrier_ev": 0.253, "percent_with_a_gap": 100.0}, "partly_crystallised": false, "strongest_bragg_peak_of_the_cations": 0.296, "closest_pair_across_without_hydrogen": {"atoms": "S–Hf", "angstrom": 2.92}, "hydrogens_on_no_anion": 0, "oxygens_with_two_or_more_hydrogens": 0, "quench_ps": 14.4, "structure_from_learned_potential": {"lattice_angstrom": [[11.0, 0.0, 0.0], [-5.5, 9.526, 0.0], [0.0, 0.0, 23.195]], "sites_fractional": [["Mo", 0.1798, 0.6889, 0.0619], ["S", 0.8451, 0.3507, 0.9946], ["S", 0.8467, 0.353, 0.1285], ["Mo", 0.3441, 0.0199, 0.0618], ["S", 0.0134, 0.6874, 0.9948], ["S", 0.0122, 0.6864, 0.1285], ["Mo", 0.1779, 0.1854, 0.0619], ["S", 0.8445, 0.8524, 0.9952], ["S", 0.8466, 0.8519, 0.1296], ["Mo", 0.3474, 0.5197, 0.0624], ["S", 0.0102, 0.183, 0.9958], ["S", 0.0123, 0.1866, 0.1293], ["Mo", 0.51, 0.8514, 0.0628], ["S", 0.1817, 0.5222, 0.9957], ["S", 0.1789, 0.52, 0.1284], ["Mo", 0.5108, 0.3511, 0.0615], ["S", 0.1779, 0.02, 0.9943], ["S", 0.1777, 0.0196, 0.1287], ["Mo", 0.6799, 0.6865, 0.0628], ["S", 0.3442, 0.3528, 0.9945], ["S", 0.3452, 0.3521, 0.1288], ["Mo", 0.845, 0.0178, 0.063], ["S", 0.5141, 0.6866, 0.9958], ["S", 0.5123, 0.6857, 0.1299], ["Mo", 0.6774, 0.1868, 0.0621], ["S", 0.3459, 0.8552, 0.9953], ["S", 0.3441, 0.854, 0.1295], ["Mo", 0.8463, 0.5188, 0.0616], ["S", 0.5112, 0.1853, 0.9945], ["S", 0.5098, 0.1855, 0.1286], ["Mo", 0.0118, 0.853, 0.0617], ["S", 0.6783, 0.5195, 0.9954], ["S", 0.6788, 0.5177, 0.1288], ["Mo", 0.0117, 0.3513, 0.0614], ["S", 0.6761, 0.0179, 0.9968], ["S", 0.6772, 0.0206, 0.1289], ["Hf", 0.2398, 0.8337, 0.5829], ["Hf", 0.992, 0.6552, 0.6657], ["O", 0.4375, 0.0178, 0.6406], ["O", 0.1307, 0.9598, 0.4829], ["Hf", 0.5029, 0.6315, 0.7524], ["O", 0.8125, 0.2513, 0.4286], ["Hf", 0.8688, 0.3383, 0.7162], ["Hf", 0.3243, 0.3727, 0.6347], ["N", 0.6706, 0.9995, 0.496], ["O", 0.8656, 0.524, 0.4785], ["O", 0.6065, 0.7344, 0.5291], ["N", 0.7521, 0.4632, 0.3629], ["Hf", 0.1911, 0.5148, 0.5155], ["Hf", 0.3715, 0.3148, 0.7902], ["O", 0.377, 0.7621, 0.5931], ["Hf", 0.2518, 0.7002, 0.4096], ["N", 0.0523, 0.3244, 0.7464], ["O", 0.8994, 0.9482, 0.6396], ["Hf", 0.4719, 0.8305, 0.5111], ["O", 0.6831, 0.6966, 0.334], ["O", 0.5506, 0.5546, 0.6149], ["O", 0.3407, 0.5244, 0.6865], ["N", 0.353, 0.4886, 0.811], ["O", 0.9092, 0.6624, 0.2655], ["Hf", 0.9706, 0.2305, 0.4614], ["N", 0.9305, 0.0734, 0.5223], ["Hf", 0.1466, 0.9839, 0.7974], ["N", 0.8849, 0.0327, 0.7594], ["O", 0.3217, 0.4417, 0.55], ["N", 0.1571, 0.6005, 0.8192], ["O", 0.2184, 0.0118, 0.5925], ["O", 0.0836, 0.9856, 0.7135], ["Hf", 0.9896, 0.6403, 0.8234], ["Hf", 0.7225, 0.2684, 0.3195], ["O", 0.95, 0.7913, 0.7887], ["O", 0.1313, 0.1998, 0.6148], ["Hf", 0.572, 0.1731, 0.787], ["O", 0.6534, 0.2945, 0.715], ["Hf", 0.7069, 0.7672, 0.6083], ["Hf", 0.366, 0.0555, 0.4406], ["Hf", 0.2947, 0.0707, 0.678], ["O", 0.1424, 0.2218, 0.4307], ["O", 0.6075, 0.5618, 0.4499], ["O", 0.8309, 0.4457, 0.6446], ["O", 0.0763, 0.3501, 0.8877], ["Hf", 0.8645, 0.4472, 0.5569], ["O", 0.0813, 0.5328, 0.6742], ["O", 0.6568, 0.2827, 0.2444], ["Hf", 0.7991, 0.1171, 0.5751], ["N", 0.203, 0.7112, 0.4989], ["N", 0.4411, 0.271, 0.6324], ["O", 0.6796, 0.7724, 0.7952], ["O", 0.4044, 0.9898, 0.5273], ["N", 0.3494, 0.0718, 0.7645], ["N", 0.0541, 0.6855, 0.3934], ["O", 0.1849, 0.826, 0.671], ["N", 0.1174, 0.4498, 0.4314], ["O", 0.7963, 0.2384, 0.7953], ["N", 0.1664, 0.1646, 0.8338], ["Hf", 0.9818, 0.212, 0.8275], ["O", 0.7003, 0.2276, 0.5662], ["Hf", 0.0112, 0.7359, 0.482], ["O", 0.2553, 0.2449, 0.7118], ["O", 0.1082, 0.1909, 0.3225], ["O", 0.3896, 0.7351, 0.8851], ["N", 0.4169, 0.8978, 0.4245], ["O", 0.8673, 0.8084, 0.5427], ["N", 0.398, 0.7546, 0.7476], ["O", 0.6214, 0.0293, 0.7297], ["O", 0.8962, 0.8072, 0.4281], ["N", 0.5264, 0.3033, 0.8338], ["Hf", 0.6344, 0.0444, 0.4121], ["O", 0.6538, 0.9312, 0.6086], ["O", 0.536, 0.4685, 0.7315], ["Hf", 0.5237, 0.4829, 0.5267], ["Hf", 0.5016, 0.1881, 0.5649], ["Hf", 0.0249, 0.1556, 0.6953], ["O", 0.9158, 0.5406, 0.7494], ["Hf", 0.7714, 0.9162, 0.3268], ["Hf", 0.8673, 0.684, 0.3443], ["Hf", 0.5591, 0.3679, 0.4065], ["N", 0.8235, 0.0488, 0.8717], ["O", 0.6644, 0.4384, 0.5665], ["Hf", 0.5051, 0.8872, 0.6742], ["Hf", 0.6406, 0.4414, 0.6629], ["O", 0.3897, 0.6432, 0.4625], ["Hf", 0.5099, 0.6248, 0.3873], ["O", 0.2444, 0.0371, 0.3765], ["O", 0.8788, 0.0416, 0.408], ["N", 0.0161, 0.6746, 0.5768], ["O", 0.8433, 0.5311, 0.8773], ["O", 0.879, 0.2018, 0.6554], ["Hf", 0.7799, 0.8856, 0.4768], ["Hf", 0.0381, 0.0033, 0.5694], ["O", 0.9301, 0.3728, 0.3265], ["Hf", 0.9323, 0.4648, 0.4009], ["Hf", 0.2514, 0.5297, 0.8748], ["Hf", 0.2168, 0.3742, 0.3676], ["Hf", 0.0662, 0.0191, 0.3964], ["Hf", 0.1979, 0.5363, 0.7384], ["N", 0.9876, 0.3557, 0.5377], ["O", 0.7326, 0.9045, 0.2452], ["Hf", 0.8437, 0.8424, 0.7313], ["N", 0.4628, 0.2713, 0.4899], ["O", 0.6338, 0.8434, 0.4014], ["O", 0.5336, 0.0003, 0.8365], ["O", 0.1712, 0.8435, 0.845], ["O", 0.637, 0.7782, 0.6894], ["Hf", 0.6941, 0.9664, 0.8047], ["Hf", 0.3433, 0.8223, 0.8237], ["O", 0.8062, 0.6738, 0.6686], ["O", 0.706, 0.0707, 0.3287], ["O", 0.9509, 0.9075, 0.3256], ["N", 0.413, 0.41, 0.3702], ["N", 0.5491, 0.1768, 0.3894], ["O", 0.3248, 0.5996, 0.3524], ["H", 0.6793, 0.3666, 0.2233], ["H", 0.9515, 0.7339, 0.2365], ["H", 0.1206, 0.1648, 0.2843], ["H", 0.7056, 0.9596, 0.2221], ["H", 0.7944, 0.0667, 0.9108], ["H", 0.8158, 0.5292, 0.9168], ["H", 0.1837, 0.1721, 0.8775], ["H", 0.6027, 0.3845, 0.8568]]}, "structure_after_r2scan": {"lattice_angstrom": [[11.0, 0.0, 0.0], [-5.5, 9.526, 0.0], [0.0, 0.0, 23.195]], "sites_fractional": [["Mo", 0.1956, 0.703, 0.0636], ["S", 0.861, 0.3667, 0.9966], ["S", 0.8627, 0.3683, 0.1313], ["Mo", 0.3611, 0.0351, 0.0638], ["S", 0.0278, 0.7016, 0.9965], ["S", 0.0286, 0.7019, 0.1307], ["Mo", 0.1939, 0.2014, 0.0641], ["S", 0.8602, 0.8684, 0.9969], ["S", 0.8624, 0.8675, 0.1321], ["Mo", 0.3631, 0.5354, 0.064], ["S", 0.0258, 0.1984, 0.9974], ["S", 0.0281, 0.2018, 0.132], ["Mo", 0.5265, 0.8671, 0.0647], ["S", 0.1963, 0.5355, 0.9967], ["S", 0.1952, 0.5352, 0.1307], ["Mo", 0.5272, 0.3672, 0.0638], ["S", 0.1942, 0.0352, 0.9962], ["S", 0.194, 0.0347, 0.1312], ["Mo", 0.6952, 0.7018, 0.0648], ["S", 0.3606, 0.3677, 0.9961], ["S", 0.3613, 0.3681, 0.1313], ["Mo", 0.8609, 0.0339, 0.0652], ["S", 0.5303, 0.7029, 0.9972], ["S", 0.5278, 0.7007, 0.1321], ["Mo", 0.6939, 0.2025, 0.0645], ["S", 0.3623, 0.87, 0.9968], ["S", 0.3601, 0.8683, 0.1317], ["Mo", 0.8618, 0.5341, 0.0639], ["S", 0.528, 0.2015, 0.9963], ["S", 0.5258, 0.2007, 0.1311], ["Mo", 0.0274, 0.8683, 0.0637], ["S", 0.6943, 0.5347, 0.9972], ["S", 0.6945, 0.5333, 0.1316], ["Mo", 0.0278, 0.367, 0.0636], ["S", 0.6928, 0.0342, 0.9985], ["S", 0.6933, 0.036, 0.1316], ["Hf", 0.2359, 0.8265, 0.5839], ["Hf", 0.9872, 0.6487, 0.6629], ["O", 0.4313, 0.0154, 0.6411], ["O", 0.1239, 0.9528, 0.4813], ["Hf", 0.4928, 0.6349, 0.7528], ["O", 0.8085, 0.243, 0.4255], ["Hf", 0.8388, 0.3025, 0.7151], ["Hf", 0.3227, 0.3744, 0.6369], ["N", 0.6655, 0.9929, 0.4942], ["O", 0.8562, 0.5152, 0.4784], ["O", 0.6007, 0.7308, 0.5286], ["N", 0.7477, 0.4544, 0.3636], ["Hf", 0.1781, 0.5014, 0.5162], ["Hf", 0.3655, 0.3187, 0.7898], ["O", 0.3828, 0.769, 0.5952], ["Hf", 0.2476, 0.6914, 0.4102], ["N", 0.0418, 0.3236, 0.7426], ["O", 0.8968, 0.9369, 0.6399], ["Hf", 0.4665, 0.8234, 0.5112], ["O", 0.6775, 0.6865, 0.3344], ["O", 0.5395, 0.549, 0.6148], ["O", 0.3295, 0.5215, 0.6899], ["N", 0.3605, 0.492, 0.8156], ["O", 0.9075, 0.6528, 0.2664], ["Hf", 0.9653, 0.2191, 0.4582], ["N", 0.9259, 0.0649, 0.5204], ["Hf", 0.1369, 0.9804, 0.797], ["N", 0.8843, 0.0322, 0.7588], ["O", 0.3118, 0.4349, 0.5509], ["N", 0.1631, 0.6063, 0.8167], ["O", 0.2207, 0.0117, 0.5899], ["O", 0.0804, 0.9876, 0.7139], ["Hf", 0.9911, 0.6355, 0.8197], ["Hf", 0.7233, 0.2643, 0.3192], ["O", 0.9445, 0.7772, 0.7817], ["O", 0.1301, 0.193, 0.6142], ["Hf", 0.5603, 0.1715, 0.79], ["O", 0.6451, 0.3009, 0.7205], ["Hf", 0.7002, 0.7612, 0.607], ["Hf", 0.3589, 0.0463, 0.4402], ["Hf", 0.2863, 0.0679, 0.6779], ["O", 0.1382, 0.2129, 0.4282], ["O", 0.6, 0.5533, 0.4505], ["O", 0.8254, 0.4347, 0.6463], ["O", 0.0767, 0.3545, 0.8879], ["Hf", 0.8515, 0.4387, 0.5572], ["O", 0.1077, 0.5571, 0.6563], ["O", 0.671, 0.2958, 0.2431], ["Hf", 0.7951, 0.117, 0.5704], ["N", 0.2006, 0.7025, 0.5013], ["N", 0.4351, 0.2683, 0.633], ["O", 0.6761, 0.7771, 0.7934], ["O", 0.3969, 0.981, 0.5266], ["N", 0.341, 0.0655, 0.7653], ["N", 0.0484, 0.677, 0.3959], ["O", 0.1725, 0.8282, 0.6701], ["N", 0.113, 0.4399, 0.4316], ["O", 0.7867, 0.2298, 0.7986], ["N", 0.1606, 0.1647, 0.8325], ["Hf", 0.984, 0.2163, 0.8275], ["O", 0.6871, 0.2203, 0.5657], ["Hf", 0.003, 0.7275, 0.4826], ["O", 0.2493, 0.2444, 0.7122], ["O", 0.1045, 0.1839, 0.3199], ["O", 0.3833, 0.7399, 0.8875], ["N", 0.4106, 0.8894, 0.4241], ["O", 0.86, 0.8027, 0.5417], ["N", 0.4003, 0.7647, 0.7464], ["O", 0.6338, 0.0476, 0.7253], ["O", 0.889, 0.7973, 0.4269], ["N", 0.5154, 0.3001, 0.8366], ["Hf", 0.6269, 0.0357, 0.4103], ["O", 0.6577, 0.9307, 0.6074], ["O", 0.5237, 0.4672, 0.73], ["Hf", 0.5119, 0.471, 0.5264], ["Hf", 0.4863, 0.176, 0.5662], ["Hf", 0.0224, 0.1534, 0.6935], ["O", 0.9459, 0.5276, 0.7446], ["Hf", 0.765, 0.9061, 0.3265], ["Hf", 0.8598, 0.6749, 0.345], ["Hf", 0.554, 0.3603, 0.407], ["N", 0.8277, 0.0483, 0.8715], ["O", 0.6594, 0.4389, 0.5678], ["Hf", 0.5099, 0.8932, 0.6727], ["Hf", 0.6352, 0.4406, 0.6632], ["O", 0.3852, 0.6356, 0.4619], ["Hf", 0.5029, 0.617, 0.3883], ["O", 0.2387, 0.0253, 0.3748], ["O", 0.8743, 0.0324, 0.406], ["N", 0.0051, 0.671, 0.5748], ["O", 0.8634, 0.5308, 0.8795], ["O", 0.8732, 0.1913, 0.6525], ["Hf", 0.7748, 0.8763, 0.4762], ["Hf", 0.0347, 0.9979, 0.5692], ["O", 0.9285, 0.3699, 0.326], ["Hf", 0.9274, 0.4572, 0.4022], ["Hf", 0.2519, 0.5349, 0.8737], ["Hf", 0.2124, 0.366, 0.3656], ["Hf", 0.0623, 0.01, 0.3954], ["Hf", 0.1754, 0.5364, 0.7311], ["N", 0.9724, 0.3431, 0.5361], ["O", 0.7168, 0.8907, 0.2447], ["Hf", 0.8366, 0.8391, 0.7292], ["N", 0.4544, 0.2648, 0.4905], ["O", 0.6279, 0.8358, 0.3998], ["O", 0.5312, 0.9991, 0.8357], ["O", 0.1614, 0.8389, 0.8436], ["O", 0.631, 0.7739, 0.6881], ["Hf", 0.6957, 0.973, 0.8042], ["Hf", 0.3386, 0.8249, 0.8233], ["O", 0.7971, 0.6629, 0.669], ["O", 0.7017, 0.0638, 0.3273], ["O", 0.9445, 0.8984, 0.3246], ["N", 0.4081, 0.4022, 0.37], ["N", 0.5429, 0.1692, 0.3903], ["O", 0.3191, 0.5907, 0.3522], ["H", 0.7136, 0.3912, 0.2291], ["H", 0.963, 0.7257, 0.2393], ["H", 0.1157, 0.1533, 0.2824], ["H", 0.6833, 0.9472, 0.2268], ["H", 0.8054, 0.0723, 0.9108], ["H", 0.7817, 0.4948, 0.9022], ["H", 0.1797, 0.1751, 0.876], ["H", 0.5795, 0.3854, 0.8609]]}, "definitions": "The barrier for holes is the channel's valence edge less the insulator's, and that for electrons is the insulator's conduction edge less the channel's. By our own rule, the glass's valence edge passes over one filled level for every 20 anions, which in oxides usually puts it 0.2 to 0.7 eV under the highest, and with nitrogen can put it further. Its conduction edge passes over up to as many empty levels that are spread over fewer than ten atoms.", "run_times": ["r²SCAN and HSE06 on the channel in our DFT code, 2 runs (3 to 12 atoms): 8 to 30 s each on 16 vCPUs (AMD EPYC, Intel Xeon).", "melt, quench and vibrations of the glass with PET-MAD, 6 runs (104 atoms): 945 to 2,884 s each on 4 vCPUs (AMD EPYC, Intel Xeon).", "r²SCAN relaxation of the glass in our DFT code, 6 runs (104 atoms): 218 to 362 s each on 16 vCPUs (AMD EPYC, Intel Xeon).", "levels of the glass in our DFT code, once with HSE06 and twice with dielectric-dependent PBE0, 6 runs (104 atoms): 527 to 971 s each on 16 vCPUs (AMD EPYC, Intel Xeon).", "melt and quench of the film with PET-MAD, 16 runs (124 atoms): 1,357 to 2,282 s each on 4 vCPUs (AMD EPYC).", "relaxation of the sheet on the film with PET-MAD and D3, 16 runs (160 atoms): 443 to 785 s each on 4 vCPUs (AMD EPYC).", "r²SCAN+rVV10 relaxation of the stack in our DFT code, 16 runs (160 atoms): 95 to 432 s each on 16 vCPUs (AMD EPYC, Intel Xeon)."]}